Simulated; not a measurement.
{"subject": "A step of wet etching: the Ge–Si bond of GeH₂(SiH₃)–SiH₃, attacked in water by F⁻, with no further water molecules", "context": "The cluster is a free molecule that stands for one site of SiGe, with no lattice to hold it. The etchant is met in ammonium fluoride and buffered HF. Clusters and etchants are crossed systematically, so this needn't be a workable etch, and one step's rate isn't a film's etch rate.", "cluster_smiles": "[SiH3][GeH2:1][SiH3:2]", "etchant_smiles": "[F-:3]", "numbered_atoms": "1 is the centre, 2 leaves it, and 3 or an atom like it attacks. Protons on N, O, S and halogens are free to move, so the names are of the starting forms.", "total_charge": -1, "method": {"search": "A learned potential (OrbMol-v2), with a correction for the solvent that we fitted to DFT, searched at random for the complexes, intermediates and saddles, with protons passing directly or by way of the other molecules. It kept only paths on which the named etchant breaks the named bond, though a water may bind the centre too, and which leave the cluster's other bonds whole. So an attack by another of the molecules, on another bond or on a capping group may be faster. Most of that search ran on a quicker network that we taught to copy the potential, which then refined the lowest. All structures are closed shells, so no path by way of radicals, or of the solid's own electrons and holes, was searched.", "structures_and_vibrations": "B3LYP-D4 in PySCF, in a C-PCM continuum of water with SMD's radii (but at least 2 Å for metals), then converged the lowest candidates, followed each saddle downhill to both its ends by relaxations in short steps, and gave the vibrations, by differences of its forces. Its basis is def2-SVP on H to F, and def2-TZVP on heavier atoms without the main groups' f functions, with diffuse functions on N, chalcogens and halogens. Every structure, vibration and energy here is from DFT or beyond. ", "energies": "Final energies are single points by PySCF, in the def2-TZVPD basis with density fitting, in SMD's continuum of water at 25 °C, with SMD18's radii for Br and I and at least 2 Å for each metal. Elements past Kr have def2's scalar-relativistic core potentials, and there is no other relativity, no spin–orbit coupling and no counterpoise correction. The second continuum is C-PCM, with 1.2 times the van der Waals radii (1.32 Å for H, and at least 2.4 Å for metals) and no surface tensions. The values in a vacuum are on the same structures. There most ions with two or more negative charges don't bind their last electrons, which only the basis holds in. CCSD(T) is a composite estimate of its basis limit in a vacuum, with ωB97M-V's solvation energy added: Hartree–Fock in quadruple zeta, MP2's correlation extrapolated from triple and quadruple zeta (both by PySCF), and Psi4's DLPNO-CCSD(T) less its local MP2 in triple zeta, with its normal cut-offs, but for a tight one on pairs and looser ones on triples. The bases are jun-cc-pV(n+d)Z for H, B to F and Al to Cl, cc-pwCVnZ for the d block, and aug-cc-pwCVnZ less its highest diffuse shell for the heavier p block, with core potentials from Cu on. The d block's outer cores and the heavier p block's d shells are correlated, and other cores are frozen. On 14 small reactions of ours, the local approximation was 0.014 eV (0.6% of their mean size) from canonical CCSD(T) on average, and at most 0.04 eV (3%), and bound every complex a little too weakly.", "charges_and_bond_orders": "Charges, Wiberg's bond orders (both in intrinsic atomic orbitals) and frontier levels are ωB97M-V's in SMD. Atoms are numbered by their lines in that point's own structure, and angles are in degrees.", "free_energies": "A free energy adds to each method's energy the zero-point and thermal terms of a rigid rotor and harmonic oscillator, with Grimme's free-rotor entropy for soft modes, at 1 mol/L. Each state is the lowest arrangement that was found for it, with no symmetry number or entropy of conformers, so values are for one bond. Changes of conformer and of hydrogen bonds, the moves of protons away from an intermediate's centre or within the reactants' and products' complexes, and a metal's uptake of water are all taken to be fast.", "barriers_and_rates": "The barrier is the largest rise in free energy along the path, from the separate reactants, their complex, or any intermediate that is reached before that rise's top. B3LYP-D4, with estimated thermal terms, judges which minima off the path are so reached. But where such a minimum seemed deep enough to raise the barrier, and its way in lay within about 30 kJ/mol of that top, ωB97M-V at 25 °C settles it for all methods. Every method's barrier is along the path that is lowest by ωB97M-V, which needn't be its own lowest. Rates are Eyring's, with no tunnelling or recrossing. The continuum is that of pure water at 25 °C at every temperature, which is a rough stand-in for a hot or concentrated bath, and its own entropy is counted in the energy. Bringing molecules together costs a gas's entropy here, so a barrier from the separate reactants probably grows too fast with temperature, by roughly 15 kJ/mol in 100 K, and these rates give no reliable activation energy."}, "known_errors": "These calculations missed their check against measurements, in every method. On 31 measured rates of molecules in water, ωB97M-V's barriers are 13 kJ/mol (17%) off on average, which is over a hundredfold in rate. It orders 49 of 53 clearly different pairs of molecules' rates rightly, but its differences are about as far off as the measured ones are large. Against 19 etch rates of Si, Ge and their compounds, each taken as one site's barrier, it's 27 kJ/mol (30%) off, and orders only 16 of 21 clear pairs rightly, so it doesn't predict selectivities. Its 22 activation energies are 30 kJ/mol (51%) too low on average. No molecule tested an oxidation, fluoride's attack on Si, or any bond of Si or Ge but Si–O, and nothing tested HfO₂, ZrO₂, a low-k film or any III–V compound but AlN. For bonds of Ge, ωB97M-V rightly makes SiGe slower than Si in TMAH, but with a barrier 40 kJ/mol (46%) too high. That of Ge in H₂O₂ is 57 (83%) too high, which wrongly makes it slower than Si there, though it really etches far faster. The continuum alone hydrates a small ion too weakly, so with few waters the separate reactants lie too high, by tens of kJ/mol where there are none, and the levels above them are too low. The barrier can still be much higher, with so little water to carry a proton or hydrate the group that leaves. In our own tests, three new searches in place of the one, with an earlier and less thorough way of following them up, moved 102 barriers by 4 kJ/mol (6%) on average, 13 of them by over 10, and by at most 26. Converging and vibrating the structures again in a triple-zeta basis on every atom moved 21 smaller cases' barriers by 1.2 kJ/mol (1.4%) on average, and by at most 4. The forces leave out the grid's response. Adding it, on a finer grid, moved 34 structures' free energies by 0.3 kJ/mol on average (0.4% of a typical barrier), and by at most 3.", "separate_reactants": {"about": "The zero of every level is the cluster alone at 1 mol/L, and the etchant together with its waters at 1 mol/L, each in the continuum.", "cluster": {"centre": "Ge2", "centre's_charge": 0.05, "centre's_neighbours": [{"atoms": "Ge2–Si3", "group": "SiH₃, which leaves", "length_ang": 2.391, "bond_order": 1.0, "charge": 0.44}, {"atoms": "Ge2–Si1", "group": "SiH₃", "length_ang": 2.391, "bond_order": 1.0, "charge": 0.44, "angle_from_the_leaving_atom": 111}, {"atoms": "Ge2–H7", "group": "H", "length_ang": 1.545, "bond_order": 0.97, "charge": -0.07, "angle_from_the_leaving_atom": 109}, {"atoms": "Ge2–H8", "group": "H", "length_ang": 1.545, "bond_order": 0.97, "charge": -0.07, "angle_from_the_leaving_atom": 109}], "highest_filled_eV": -9.633, "lowest_empty_eV": 1.108}, "etchant_with_its_waters": {"molecules": "F⁻", "highest_filled_eV": -10.196}}, "mechanism": "direct: no adduct of the new group was found to lie on the path", "lowest_path_found": [{"point": "the reactants' complex", "molecules": "GeSi₂H₈ + F⁻", "free_energy_at_25_C_kJ_per_mol": {"ωB97M-V": 16.7, "PBE0-D3(BJ)": 17.3, "r²SCAN-D4": 15.2, "LC-ωPBE-D3(BJ)": 18.1, "CCSD(T)": 17.7, "ωB97M-V in C-PCM": 16.6}, "energy_without_thermal_terms_by_ωB97M-V_kJ_per_mol": -2.8, "centre": "Ge2", "centre's_charge": 0.05, "centre's_neighbours": [{"atoms": "Ge2–Si3", "group": "SiH₃, which leaves", "length_ang": 2.39, "bond_order": 1.0, "charge": 0.44}, {"atoms": "Ge2–Si1", "group": "SiH₃", "length_ang": 2.39, "bond_order": 1.0, "charge": 0.44, "angle_from_the_leaving_atom": 111}, {"atoms": "Ge2–H8", "group": "H", "length_ang": 1.546, "bond_order": 0.97, "charge": -0.07, "angle_from_the_leaving_atom": 109}, {"atoms": "Ge2–H9", "group": "H", "length_ang": 1.544, "bond_order": 0.97, "charge": -0.07, "angle_from_the_leaving_atom": 110}]}, {"point": "held point 1", "what": "No lower saddle was found for this part, in which Ge2–F4 forms and Ge2–Si3 breaks. In its place this is the structure relaxed with Ge2–Si3 held apart, from which DFT falls to the bonded side when it's let go.", "force_left_on_that_bond_eV_per_ang": 0.12, "free_energy_at_25_C_kJ_per_mol": {"ωB97M-V": 94.7, "PBE0-D3(BJ)": 104.0, "r²SCAN-D4": 96.5, "LC-ωPBE-D3(BJ)": 120.0, "CCSD(T)": 102.6, "ωB97M-V in C-PCM": 97.2}, "energy_without_thermal_terms_by_ωB97M-V_kJ_per_mol": 79.9, "centre": "Ge2", "centre's_charge": 0.72, "centre's_neighbours": [{"atoms": "Ge2–Si3", "group": "SiH₃, which leaves", "length_ang": 4.706, "bond_order": 0, "charge": -0.41}, {"atoms": "Ge2–Si1", "group": "SiH₃", "length_ang": 2.399, "bond_order": 0.97, "charge": 0.42, "angle_from_the_leaving_atom": 58}, {"atoms": "Ge2–F4", "group": "F", "length_ang": 1.821, "bond_order": 0.58, "charge": -0.62, "hydrogen_bonds_accepted": 0, "angle_from_the_leaving_atom": 161}, {"atoms": "Ge2–H8", "group": "H", "length_ang": 1.539, "bond_order": 0.94, "charge": -0.09, "angle_from_the_leaving_atom": 93}, {"atoms": "Ge2–H9", "group": "H", "length_ang": 1.538, "bond_order": 0.94, "charge": -0.09, "angle_from_the_leaving_atom": 81}]}, {"point": "the products' complex", "molecules": "GeSiH₅F + SiH₃⁻", "free_energy_at_25_C_kJ_per_mol": {"ωB97M-V": 85.6, "PBE0-D3(BJ)": 91.3, "r²SCAN-D4": 83.8, "LC-ωPBE-D3(BJ)": 110.2, "CCSD(T)": 97.0, "ωB97M-V in C-PCM": 87.3}, "energy_without_thermal_terms_by_ωB97M-V_kJ_per_mol": 66.7, "centre": "Ge2", "centre's_charge": 0.66, "centre's_neighbours": [{"atoms": "Ge2–Si3", "group": "SiH₃, which leaves", "length_ang": 3.627, "bond_order": 0.08, "charge": -0.3}, {"atoms": "Ge2–Si1", "group": "SiH₃", "length_ang": 2.386, "bond_order": 0.97, "charge": 0.43}, {"atoms": "Ge2–F4", "group": "F", "length_ang": 1.868, "bond_order": 0.5, "charge": -0.65, "hydrogen_bonds_accepted": 0}, {"atoms": "Ge2–H8", "group": "H", "length_ang": 1.537, "bond_order": 0.94, "charge": -0.1}, {"atoms": "Ge2–H9", "group": "H", "length_ang": 1.535, "bond_order": 0.94, "charge": -0.09}]}], "barrier": {"at_25_C_kJ_per_mol": {"ωB97M-V": 94.7, "PBE0-D3(BJ)": 104.0, "r²SCAN-D4": 96.5, "LC-ωPBE-D3(BJ)": 120.0, "CCSD(T)": 102.6, "ωB97M-V in C-PCM": 97.2}, "range_over_the_methods_kJ_per_mol": 25.3, "that_range_as_percent_of_ωB97M-V's_barrier": 27, "by_ωB97M-V_it_runs": "from the separate reactants to held point 1", "its_parts_by_ωB97M-V_kJ_per_mol": {"energy_in_a_vacuum": -65.1, "the_continuum": 145.0, "zero_point_energy": -5.0, "thermal_enthalpy": 1.6, "minus_T_times_entropy": 18.2}, "the_same_rise_by_the_structures'_B3LYP-D4_kJ_per_mol": 116.6}, "rates": [{"celsius": 25, "barrier_by_ωB97M-V_kJ_per_mol": 94.7, "log10_of_the_rate_per_second_with_1_mol_per_L_of_etchant": {"ωB97M-V": -3.8, "PBE0-D3(BJ)": -5.4, "r²SCAN-D4": -4.1, "LC-ωPBE-D3(BJ)": -8.2, "CCSD(T)": -5.2, "ωB97M-V in C-PCM": -4.2}, "log10_of_the_dilute_rate_constant_from_the_separate_reactants_by_ωB97M-V_L_per_mol_s": -3.8}, {"celsius": 80, "barrier_by_ωB97M-V_kJ_per_mol": 98.4, "log10_of_the_rate_per_second_with_1_mol_per_L_of_etchant": {"ωB97M-V": -1.7, "PBE0-D3(BJ)": -3.1, "r²SCAN-D4": -2.0, "LC-ωPBE-D3(BJ)": -5.4, "CCSD(T)": -2.9, "ωB97M-V in C-PCM": -2.1}}], "net_reaction": {"about": "That bond's reaction with the neutral reagent, between separate molecules in the continuum with no explicit water, each at 1 mol/L but for water, which is pure. Against eight measured equilibria, ωB97M-V's net reactions are 28 kJ/mol (109%) too favourable for the four in which HF replaces a borate's OH, and 6 (47%) off on average for the rest. Against the NBS tables (Wagman et al., J. Phys. Chem. Ref. Data 11, Suppl. 2, 1982), ωB97M-V in SMD hydrates a lone HF 14 kJ/mol (43%) too weakly, and a water 4 kJ/mol (16%) too strongly, which by itself makes the side with HF too high.", "smiles": "F + [SiH3][GeH2][SiH3] >> [F][GeH2][SiH3] + [SiH4]", "free_energy_at_25_C_kJ_per_mol": {"ωB97M-V": -35.2, "PBE0-D3(BJ)": -17.0, "r²SCAN-D4": -30.0, "LC-ωPBE-D3(BJ)": -25.3, "CCSD(T)": -23.0, "ωB97M-V in C-PCM": -32.1}, "energy_without_thermal_terms_by_ωB97M-V_kJ_per_mol": -26.7}, "starts_in_the_search": 14602, "doubts": ["Some of these results are doubtful; see the notes after them."], "series": ["Ge–SiH₃, with H or SiH₃ on the centre, in which what changes is the number of SiH₃ groups on the centre", "Ge(SiH₃)–SiH₃, with H or OH on the centre, in which what changes is the number of OH groups on the centre", "Ge(SiH₃)–SiH₃, with H or F on the centre, in which what changes is the number of F groups on the centre", "MH₂ with two M′H₃ groups, one of which leaves, in which what changes is the elements M and M′", "GeH₂(SiH₃)–SiH₃ with each etchant"], "structures_ang": {"the separate cluster": ["Si -1.481 -1.152 -0.720", "Ge -0.502 0.791 0.270", "Si 1.864 0.550 0.514", "H -1.223 -2.344 0.131", "H -2.951 -0.991 -0.875", "H -0.888 -1.396 -2.061", "H -0.806 2.025 -0.609", "H -1.141 1.042 1.655", "H 2.465 1.764 1.126", "H 2.170 -0.618 1.382", "H 2.494 0.328 -0.813"], "the reactants' complex": ["Si -0.347 0.928 -1.767", "Ge 0.979 0.371 0.142", "Si 0.209 -1.640 1.180", "F -2.455 1.736 1.935", "H -1.776 1.065 -1.382", "H -0.235 -0.146 -2.789", "H 0.104 2.207 -2.376", "H 2.447 0.180 -0.302", "H 0.952 1.532 1.159", "H 1.019 -1.962 2.385", "H 0.315 -2.774 0.225", "H -1.212 -1.496 1.589"], "held point 1": ["Si 0.555 -1.259 0.587", "Ge 2.086 -0.021 -0.782", "Si -2.336 1.436 -0.097", "F 3.536 -1.108 -0.965", "H -0.521 -1.847 -0.244", "H 1.334 -2.354 1.226", "H -0.017 -0.390 1.641", "H 2.692 1.244 -0.147", "H 1.671 0.225 -2.242", "H -3.062 0.089 0.025", "H -3.599 2.252 -0.410", "H -2.340 1.734 1.409"], "the products' complex": ["Si 1.327 -0.873 0.066", "Ge -0.578 -0.142 1.303", "Si -1.301 1.300 -1.945", "F -0.065 -0.606 3.039", "H 2.069 0.288 -0.478", "H 0.907 -1.772 -1.035", "H 2.228 -1.629 0.979", "H -1.870 -0.972 1.219", "H -0.813 1.357 1.533", "H -0.274 2.243 -1.311", "H -0.252 0.441 -2.660", "H -1.378 0.365 -0.710"]}, "notes_on_the_results": {"doubts": ["The highest point of the climb is held point 1, and no saddle, so the barrier is only a rough one."]}, "run_times": ["search by a learned potential (OrbMol-v2) plus a model of solvation, 2 runs (11 to 12 atoms): 19 to 1,045 s each on 16 vCPUs (AMD EPYC).", "convergence of saddles, with the descents to their ends, by B3LYP-D4 in C-PCM water, in PySCF (12 atoms): 505 s on 4 vCPUs (AMD EPYC).", "relaxation of the lowest candidates by B3LYP-D4 in C-PCM water, in PySCF, 7 runs (1 to 12 atoms): 10 to 336 s each on 4 vCPUs (AMD EPYC).", "vibrations by B3LYP-D4 in C-PCM water, in PySCF, 7 runs (2 to 12 atoms): 7 to 301 s each on 4 vCPUs (AMD EPYC, Intel Xeon).", "search by a learned potential (OrbMol-v2) plus a model of solvation, 3 runs (2 to 8 atoms): 11 to 25 s each on 4 vCPUs (AMD EPYC).", "def2-TZVPD single points in PySCF, in four functionals in SMD water, and in ωB97M-V also in C-PCM and a vacuum, 8 runs (1 to 12 atoms): 8 to 188 s each on 4 vCPUs (AMD EPYC, Intel Xeon)."]}